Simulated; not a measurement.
{"formula": "Sr4Cr3O10", "space_group": "I4/mmm", "property": "quasiparticle band gap", "method": {"name": "G₀W₀ from r²SCAN, without phonons or spin–orbit coupling", "program": "VASP 6.6.1", "known_error": "In our tests on 16 magnetic insulators of 3d metals, G₀W₀ from r²SCAN missed the measured gap, mostly an optical one, by 0.35 eV on average and by 1.1 at worst, and was usually too narrow, but in one more, which r²SCAN leaves nearly without a gap, it was 2.3 eV too narrow."}, "notes": ["The remaining notes are on the crystal's structure and ground state.", "r²SCAN+U can choose the wrong magnetic order, or give one to a crystal that really has none."], "structure": {"cell": {"a": 3.858, "c": 27.245}, "sites": [["Sr", "4e", 0, 0, 0.2998], ["Sr", "4e", 0, 0, 0.4324], ["Cr", "2a", 0, 0, 0], ["Cr", "4e", 0, 0, 0.1383], ["O", "4c", 0, 0.5, 0], ["O", "4e", 0, 0, 0.0685], ["O", "4e", 0, 0, 0.2074], ["O", "8g", 0, 0.5, 0.1374]], "relaxed_in": "r²SCAN+U (U = 1 eV on Cr)", "starting_structure": "a calculated one from the Open Quantum Materials Database"}, "values": {"band_gap_eV": null}, "ground_state": {"method": "r²SCAN+U", "program": "our DFT code", "energy_above_hull_meV_per_atom": 20, "band_gap_eV": 0.29, "magnetic_order": "antiferromagnetic"}, "notes_on_the_results": {"notes": ["G₀W₀ gives no result, since VASP's run in r²SCAN ended with no gap, and so would screen the crystal as a metal.", "The remaining notes are on the crystal's structure and ground state.", "In our tests on oxides of tetravalent or pentavalent Cr, so narrow a gap in r²SCAN with a U was typically a quarter of HSE06's. So it may be several times too narrow, though the only one that we could set against measurement was too wide."]}, "run_times": {"this_property": ["VASP, ground state for G₀W₀, unfinished (34 atoms, 2×2×2 k-mesh): 7.0 min on 32 vCPUs (AMD EPYC)."]}}